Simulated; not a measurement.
{"formula": "CaCrSi2O6", "space_group": "Pbca", "property": "Bader charges", "method": {"name": "r²SCAN+U (U = 1 eV on Cr), with Bader's analysis of the density", "program": "our DFT code", "known_error": "In our tests on over 100 crystals, our DFT code's and VASP's mean charges of an element differed by 0.01 e in the median, and by about 0.3 e at most, in perchlorates, where our DFT code's match a calculation with all the electrons."}, "notes": ["Sites are numbered by element in the order of the structure's list, and are given only where an element's atoms differ by 0.05 e or more.", "A Bader charge is not an oxidation state: in a salt it's usually smaller, and in an alloy it also counts how the atoms share the space.", "Our own script averages the atoms' charges, and gives any maximum of the density on a bond between two like atoms of a non-metal or metalloid to those atoms.", "The remaining notes are on the crystal's structure and ground state.", "In our tests on oxides, the gap in r²SCAN with a U missed measured ones by 0.5 eV on average, and was about as often too wide as too narrow.", "r²SCAN+U can choose the wrong magnetic order, or give one to a crystal that really has none."], "caution": "The crystal's structure or ground state is in some doubt; see the notes after the results.", "structure": {"cell": {"a": 5.421, "b": 19.037, "c": 9.592}, "sites": [["Ca", "8c", 0.1138, 0.1238, 0.1468], ["Cr", "8c", 0.1219, 0.1257, 0.527], ["Si", "8c", 0.0767, 0.7225, 0.6705], ["Si", "8c", 0.2603, 0.0186, 0.8369], ["O", "8c", 0.0211, 0.5361, 0.7213], ["O", "8c", 0.0564, 0.6941, 0.1708], ["O", "8c", 0.0723, 0.6851, 0.5211], ["O", "8c", 0.1436, 0.1915, 0.7232], ["O", "8c", 0.1857, 0.5674, 0.9688], ["O", "8c", 0.2622, 0.566, 0.3607]], "relaxed_in": "r²SCAN+U (U = 1 eV on Cr)", "starting_structure": "a calculated one from the Materials Project"}, "values": {"mean_charges_e": {"Ca": 1.61, "Cr": 1.48, "Si": 3.32, "O": -1.62}, "charges_of_unlike_sites_e": {"O1": -1.71, "O2": -1.62, "O3": -1.57, "O4": -1.67, "O5": -1.58, "O6": -1.59}, "mean_basin_volumes_Å3": {"Ca": 11.2, "Cr": 12.2, "Si": 2.9, "O": 15.8}}, "ground_state": {"method": "r²SCAN+U", "program": "our DFT code", "energy_above_hull_meV_per_atom": 101, "magnetic_order": "antiferromagnetic", "kind_of_order_is_decided_in_this_method": false}, "notes_on_the_results": {"notes": ["The remaining notes are on the crystal's structure and ground state.", "Another structure of this formula, one from the Materials Project in space group C2/c, lies 23 meV per atom below the crystal.", "The lowest calculated mixture of competing phases rests on the fitted energy of Cr, with which that metal's compounds are usually off by 0.1 eV for each of its atoms, and seldom by over 0.3. Alloys and other metal-rich compounds of Cr are left out in r²SCAN+U, and one of them might lower the mixture.", "The magnetic order is undecided, since the lowest states are too close to rank with confidence."]}, "run_times": {"this_property": ["Our DFT code, r²SCAN+U single point with Bader charges (80 atoms, 48 k-points, spin-polarised): 7.8 min on 16 vCPUs (Intel Xeon)."]}}